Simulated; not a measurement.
{"formula": "FeBr2", "space_group": "C2/m", "property": "a calculation that gave no result", "of": "the electronic and static permittivities, Born charges and optical vibrations at Γ", "method": {"name": "the dielectric response, starting from the crystal as relaxed in PBE+U (U = 3.5 eV on Fe)", "program": "our DFT code", "in_general": "Perturbation theory gives the electronic permittivity and, except in most magnets, the Born charges. Where it can't take the ground state's functional, another stands in. Harmonic vibrations give the ions' part. Against measurements, r²SCAN's electronic permittivity was typically 5% off (HSE06's 2%), at worst 31% high or 66% low, and the top frequency 3%. Across 120 crystals, r²SCAN's static permittivity was typically 4% off below 20, and 21% above. Our DFT code gives the electrons' response and force constants. A repeat uses VASP. Our own scripts take slopes where runs give only forces or Berry phases, impose symmetry and sum rules, find the modes, and apply Gonze and Lee's formulas."}, "notes": ["Its times may leave out other runs that it had begun."], "structure": {"cell": {"a": 6.714, "b": 3.79, "c": 7.24, "beta": 90.84}, "sites": [["Fe", "2a", 0, 0, 0], ["Br", "4i", 0.3308, 0, 0.7937]], "relaxed_in": "PBE+U (U = 3.5 eV on Fe)", "starting_structure": "a measured one from the Crystallography Open Database"}, "notes_on_the_results": {"notes": ["The electrons, or their response, did not reach self-consistency."]}, "run_times": {"this_calculation": ["Our DFT code, PBE+U DFPT Γ-point phonons, permittivity and Born charges with their ground state, with its SCF unconverged, 2 runs (12 atoms, 48 k-points, spin-polarised): 33 to 35 min each on 16 vCPUs (AMD EPYC)."]}}